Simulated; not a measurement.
{"formula": "Bi2GeS4", "space_group": "R-3m", "property": "surface energy and band edges", "of": {"face": "(0 0 0 1)", "termination": "S, with Bi at 1.46 Å beneath it as cut"}, "method": {"name": "r²SCAN+rVV10 on a slab, with HSE06 for the band edges that are marked so", "program": "dft", "known_error": "In our tests on ten faces, ionisation energies were on average 0.4 eV off in HSE06 and 0.8 in r²SCAN, and up to 1.1 and 1.7 too low (MgO), and seven faces' affinities 0.3 and 0.4 eV off on average, and up to 0.9 and 1.2; the surface energy is untested."}, "notes": ["Layers, chains or molecules can stay where the learned potential left them, with forces under the limit, so the outer atoms' moves are unsure.", "The cut breaks no bond between nearest neighbours.", "The slab is bare and stoichiometric. A learned potential (PET-OMat) chose its cut and starting positions, from which r²SCAN+rVV10 relaxed it, with its middle held. A reconstruction may have been missed.", "The remaining notes are on the crystal's structure and ground state.", "The ground state's two gaps alone don't show whether spin–orbit coupling has inverted the bands.", "Without spin–orbit coupling, the gap in r²SCAN+rVV10 of a compound of Pb, Bi or Po can be far wider than the real one, as it is in PbTe and Bi₂Te₃.", "With spin–orbit coupling a gap in r²SCAN+rVV10 is usually too narrow, unless the bands are inverted, so it needn't be nearer the real one than the gap without."], "caution": "Some of these results are doubtful; see the notes after them.", "structure": {"cell": {"a": 3.959, "c": 37.547}, "sites": [["Bi", "6c", 0, 0, 0.4238], ["Ge", "3a", 0, 0, 0], ["S", "6c", 0, 0, 0.1294], ["S", "6c", 0, 0, 0.2936]], "relaxed_in": "r²SCAN+rVV10", "starting_structure": "a calculated one, made by putting other elements into a structure from the Materials Project or the Crystallography Open Database and relaxing it with the learned potential PET-OMat", "slab": {"atoms": 14, "thickness_A": 25.0, "surface_cell": {"a": 3.96, "b": 3.96, "gamma": 120.0}}}, "values": {"surface_energy_J_per_m2": 0.14, "cleavage_energy_meV_per_A2": 17.8, "ionisation_energy_eV": 6.06, "electron_affinity_eV": 5.13, "ionisation_energy_hse06_eV": 6.27, "electron_affinity_hse06_eV": 5.04, "gap_at_face_eV": 0.93, "tensile_surface_stress_averaged_over_directions_N_per_m": 0.1, "outer_atoms_move_out_from_slab_middle_A": {"S": 0.0}}, "ground_state": {"method": "r²SCAN+rVV10", "program": "dft", "energy_above_hull_meV_per_atom": 68, "magnetic_order": "none"}, "notes_on_the_results": {"notes": ["The values leave out spin–orbit coupling, which takes the crystal's gap from 0.93 to 0.48 eV, and can move both band edges. If it inverts the bands, the real face may have states that cross the gap.", "The remaining notes are on the crystal's structure and ground state.", "Another structure of this formula, one built by analogy with a form of PbBi₂S₄, in space group Pnma, lies 9 meV per atom below the crystal."]}, "run_times": {"this_property": ["The learned potential PET-OMat, first guess at the structure, which DFT may not use (7 atoms): 9 s on 4 vCPUs (Intel Xeon).", "The learned potential PET-OMat, screening and relaxations of candidate slabs (at most 128 atoms, 15 faces): 4.3 min on 16 vCPUs (AMD EPYC).", "r²SCAN+rVV10 relaxation in a fixed cell (7 atoms, 25 k-points, cell with vacuum, 4 steps): 6 s on 4 vCPUs (Intel Xeon Platinum 8488C).", "r²SCAN+rVV10 relaxation in a fixed cell (14 atoms, 25 k-points, cell with vacuum, 2 steps): 9 s on 16 vCPUs (AMD EPYC).", "r²SCAN+rVV10 single point, 4 runs: from 6 s (7 atoms, 16 k-points, cell with vacuum) to 11 s (14 atoms, 36 k-points, cell with vacuum) on 4 vCPUs (AMD EPYC), summing to 33 s.", "r²SCAN+rVV10 single point with band energies (14 atoms, 36 k-points, bands at 16 k-points, cell with vacuum): 7 s on 16 vCPUs (AMD EPYC).", "r²SCAN+rVV10 single point with band energies, 2 runs (7 atoms, bands at 1 k-point): 7 s (100 k-points) and 7 s (49 k-points) on 4 vCPUs (AMD EPYC).", "HSE06 single point with band energies (7 atoms, 100 k-points, bands at 3 k-points): 13 s on 16 vCPUs (AMD EPYC).", "HSE06 single point (7 atoms, 16 k-points, cell with vacuum): 15 s on 16 vCPUs (AMD EPYC).", "Together these used 84 vCPU-minutes."]}}